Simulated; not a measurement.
{"formula": "AuSb3S", "space_group": "P2_1/m", "property": "band gap", "method": {"name": "HSE06, without phonons or spin–orbit coupling, but for the values that name the coupling", "program": "dft", "known_error": "In our tests HSE06 closed several narrow gaps, of up to 0.3 eV, and an optical one of 0.75 eV. A zero can also be false where the real crystal has a lower symmetry."}, "notes": ["The calculation keeps the crystal's symmetry, so it could miss a gap that needs orbitals or charges to order, or atoms to pair."], "structure": {"cell": {"a": 6.833, "b": 4.227, "c": 8.842, "beta": 101.79}, "sites": [["Au", "2e", 0.1533, 0.25, 0.1961], ["Sb", "2e", 0.5295, 0.25, 0.3723], ["Sb", "2e", 0.7947, 0.25, 0.994], ["Sb", "2e", 0.9447, 0.25, 0.6249], ["S", "2e", 0.3213, 0.25, 0.7474]], "relaxed_in": "r²SCAN+rVV10", "starting_structure": "a calculated one from the Alexandria database"}, "values": {"band_gap_eV": 0.0, "band_gap_with_spin_orbit_eV": 0.0}, "ground_state": {"method": "r²SCAN+rVV10", "program": "dft", "energy_above_hull_meV_per_atom": 109, "band_gap_eV": 0.0, "band_gap_with_spin_orbit_eV": 0.0, "magnetic_order": "none"}, "notes_on_the_results": {"notes": ["The valence and conduction bands overlap, by at least 0.50 eV.", "When HSE06 is made self-consistent with spin–orbit coupling, any gap is still under 0.05 eV."]}, "run_times": {"this_property": ["HSE06 single point with band energies (10 atoms, 72 k-points, bands at 13 k-points): 34 s on 16 vCPUs (AMD EPYC).", "HSE06+SOC single point with band energies (10 atoms, 72 k-points, bands at 2 k-points): 4.7 min on 32 vCPUs (Intel Xeon).", "Together these used 2.7 vCPU-hours."]}}